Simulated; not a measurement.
{"fragment": "cyclo[CH2CH2CH2CH2CH2]", "formula": "C5H10", "face": "TaSi₂(10-12)", "about": "Part of a network of reactions for the thermal atomic layer deposition of TaSi2 on itself. The slab was cut from the crystal at rev-vdW-DF2's lattice (a = 4.800, c = 6.586 Å), and is 7.6 Å thick, with its lowest 52% of atoms held and Si outermost. In rev-vdW-DF2 it had the lowest surface energy of 24 endings of 6 low-index faces that aren't polar, each in its smallest cell, at chemical potentials midway between those of the film's equilibria with its two neighbouring solids. In rev-vdW-DF2's tests of this slab with Cl, CO and an adatom, a finer k-mesh than the energies' moved an energy of adsorption by up to 0.009 eV (0.6%), a wider cell (where the site was the same) by 0.01 eV (0.7%), and more held layers by 0.06 eV (3.8%), where the percentages are of those energies' mean size.", "method": "Plane-wave PAW DFT. rev-vdW-DF2 made the structures and vibrations, from starts that learned potentials proposed, and r²SCAN+rVV10, optB88-vdW and RPBE are single points on those structures. optB88-vdW is close kin to rev-vdW-DF2, so their agreement shows little, and RPBE has no dispersion, so it binds large fragments too weakly. A star marks what is adsorbed. Each fragment is alone in its cell on a clean face, where a film that grows is crowded and rough. Energies are electronic, with no zero-point energy unless they say so. The slab is Ta27Si60, with its lowest 45 atoms held, in a cell of 1.53 nm² by 25 Å, with a dipole correction. Its k-mesh is 2×2 shifted for structures and 3×3 shifted for energies, which are extrapolated from a Gaussian smearing of 0.2 eV. Each energy had a search for lower electronic states. rev-vdW-DF2's also tested for a magnet, and the other methods have spin only where it found one. Free molecules and solids were relaxed in rev-vdW-DF2 too, in cells and meshes of their own, and each method has one cutoff for them and the slab. Atoms count as bonded within 1.22 times the sum of their covalent radii plus 0.1 Å, and hollows of different stacking aren't told apart. Wavenumbers are with the slab held still, so by the reduced mass the stretch of a bond to one of its atoms is too low, by up to about half where that atom is much the lighter.", "search": "The learned potential PET-MAD relaxed 112 starts, which were made by docking it at random sites. It then tried 96 changes to the lowest. Another learned potential relaxed 144 more starts. DFT relaxed 5 of the proposed structures.", "known_errors": ["Against 9 binding energies of H, O and small molecules on Ru, Rh and Ir, derived from measurements, the mean absolute error was 0.33 eV (29% of the mean size) in rev-vdW-DF2, 0.49 (43%) in r²SCAN+rVV10, 0.33 (29%) in optB88-vdW and 0.29 (25%) in RPBE. In rev-vdW-DF2, all of them were too strong. RPBE's error is mostly that of NH₃ and two alkanes, which it binds too weakly or not at all. In rev-vdW-DF2, 7 differences between them of over 0.2 eV (0.61 on average) were 25% off, and 100% had the right sign. So rev-vdW-DF2 missed our pass mark (0.2 eV and 25%, with differences under 50% off and 85% right in sign). Trends between faces are barely tested. No measured case had a halogen, a precursor or a large ligand, or was on Mo or a compound.", "A random 75 early fragments were searched again, about three times as hard and from another seed. In rev-vdW-DF2 that found a state over 0.1 eV lower (3% of a mean formation energy) in 6 of them, by at most 0.8 eV. The larger ones among them had had about 50 to 65 starts on PET-MAD, where later ones have 112."], "adsorption_energy_eV": {"reaction": "cyclo[CH2CH2CH2CH2CH2](g) → cyclo[CH2CH2CH2CH2CH2]*", "rev-vdW-DF2": -0.43, "r²SCAN+rVV10": -0.44, "optB88-vdW": -0.53, "RPBE": 0.22, "range": "0.75 eV, 185% of their mean size (0.10 eV without RPBE)", "signs": "differ, but only by RPBE's"}, "formation_energy_eV": {"reaction": "5 CH4(g) → cyclo[CH2CH2CH2CH2CH2]* + 5 H2(g)", "rev-vdW-DF2": 3.02, "r²SCAN+rVV10": 3.49, "optB88-vdW": 2.95, "RPBE": 4.33, "range": "1.38 eV, 40% of their mean size (0.54 eV without RPBE)", "signs": "agree"}, "desorption": {"about": "Whole, by detailed balance with an ideal gas, assuming that every collision sticks with no barrier, on 15 sites a nm². It may react sooner. The adsorbate's atoms vibrate harmonically on a rigid slab, with imaginary modes and those under 50 cm⁻¹ raised to that, which understates the entropy of what is loosely bound.", "°C": [200, 300, 400], "rev-vdW-DF2_zero_point_change_on_adsorbing_eV": -0.0, "free_energy_of_adsorption_at_10_Pa_eV": {"rev-vdW-DF2": [0.7, 0.92, 1.14], "r²SCAN+rVV10": [0.69, 0.92, 1.14], "optB88-vdW": [0.6, 0.83, 1.05]}, "log10_rate_constant_per_s": {"rev-vdW-DF2": [11.4, 12.0, 12.5], "r²SCAN+rVV10": [11.4, 12.0, 12.4], "optB88-vdW": [10.4, 11.2, 11.8], "range": [1.0, 0.8, 0.7]}, "unbound_at_this_structure_or_too_weakly_bound_for_a_rate_in": ["RPBE"]}, "in_rev-vdW-DF2": {"bonded": "no bond to the slab", "bonds_to_the_slab_Å": "none, and the nearest contact is 2.90 Å", "own_bonds_Å": {"C1–C4": 1.53, "C4–C7": 1.54, "C7–C10": 1.55, "C1–C13": 1.53, "C10–C13": 1.55}, "bader_charge_e": -0.06, "bader_charges_e": {"C1": 0.03, "C4": 0.04, "C7": 0.03, "C10": 0.03, "C13": 0.04}, "work_function_eV": {"clean": 4.94, "with_it": 4.83}, "largest_move_of_a_slab_atom_Å": 0.01, "wavenumbers_cm-1": "20 30 53 57 63 70 76 258 531 602 739 796 842 872 885 891 937 969 1015 1029 1136 1159 1179 1192 1235 1261 1270 1284 1296 1301 1422 1426 1433 1435 1455 2885 2887 2907 2931 2932 2962 2974 2977 2980 2992", "structure_Å": "C1 0.00 0.00 2.98; H2 0.22 0.13 1.91; H3 0.31 0.93 3.49; C4 0.72 -1.25 3.49; H5 0.72 -1.26 4.59; H6 1.77 -1.31 3.17; C7 -0.14 -2.41 2.94; H8 -0.06 -3.32 3.55; H9 0.21 -2.67 1.93; C10 -1.59 -1.86 2.88; H11 -2.01 -2.03 1.87; H12 -2.25 -2.36 3.59; C13 -1.48 -0.34 3.18; H14 -2.15 0.27 2.54; H15 -1.77 -0.14 4.22"}, "run_times": ["a search for a fragment's poses with the learned potential PET-MAD (102 atoms): 613 s on 16 vCPUs (Intel Xeon).", "relaxations with a learned potential, and not DFT (102 atoms): 18 s on one shared H100.", "rev-vdW-DF2 relaxation of a slab, 6 runs (87 to 102 atoms): 36 to 834 s each on 16 vCPUs (AMD EPYC, Intel Xeon).", "rev-vdW-DF2 single point on a slab, with a search for lower electronic states, 3 runs (87 to 102 atoms): 24 to 743 s each on 16 vCPUs (AMD EPYC, Intel Xeon).", "r²SCAN+rVV10 single point on a slab, with a search for lower electronic states, 2 runs (87 to 102 atoms): 135 to 581 s each on 16 vCPUs (AMD EPYC, Intel Xeon).", "optB88-vdW single point on a slab, with a search for lower electronic states, 2 runs (87 to 102 atoms): 43 to 108 s each on 16 vCPUs (AMD EPYC, Intel Xeon).", "RPBE single point on a slab, with a search for lower electronic states, 2 runs (87 to 102 atoms): 48 to 77 s each on 16 vCPUs (AMD EPYC).", "rev-vdW-DF2 force constants of an adsorbate by finite differences in the DFT code, 3 runs (102 atoms): 559 to 1,665 s each on 16 vCPUs (AMD EPYC, Intel Xeon)."]}